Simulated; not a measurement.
{"formula": "PdThTe2", "space_group": "P3m1", "property": "Bader charges", "method": {"name": "r²SCAN+rVV10, with Bader's analysis of the density", "program": "our DFT code", "known_error": "In our tests on over 100 crystals, our DFT code's and VASP's mean charges of an element differed by 0.01 e in the median, and by about 0.3 e at most, in perchlorates, where our DFT code's match a calculation with all the electrons."}, "notes": ["Sites are numbered by element in the order of the structure's list, and are given only where an element's atoms differ by 0.05 e or more.", "A Bader charge is not an oxidation state: in a salt it's usually smaller, and in an alloy it also counts how the atoms share the space.", "Our own script averages the atoms' charges, and gives any maximum of the density on a bond between two like atoms of a non-metal or metalloid to those atoms.", "The values leave out spin–orbit coupling.", "The remaining notes are on the crystal's structure and ground state.", "Without spin–orbit coupling, a narrow gap in r²SCAN+rVV10 of a compound of Sb, Te, Hg or Tl can be too wide as well as too narrow."], "structure": {"cell": {"a": 4.629, "c": 6.963}, "sites": [["Pd", "1a", 0, 0, 0], ["Th", "1b", "1/3", "2/3", 0.1722], ["Te", "1a", 0, 0, 0.4145], ["Te", "1c", "2/3", "1/3", 0.8762]], "relaxed_in": "r²SCAN+rVV10", "starting_structure": "a calculated one from the Alexandria database"}, "values": {"mean_charges_e": {"Pd": -0.57, "Th": 1.98, "Te": -0.71}, "charges_of_unlike_sites_e": {"Te1": -0.85, "Te2": -0.57}, "mean_basin_volumes_Å3": {"Pd": 21.1, "Th": 23.3, "Te": 42.4}}, "ground_state": {"method": "r²SCAN+rVV10", "program": "our DFT code", "energy_above_hull_meV_per_atom": 45, "magnetic_order": "none"}, "notes_on_the_results": {"notes": ["The remaining notes are on the crystal's structure and ground state.", "The crystal's relaxation began in space group Cm with 4 atoms in the primitive cell, and ended within 0.03 Å of the higher symmetry of space group P3m1."]}, "run_times": {"this_property": ["Our DFT code, r²SCAN+rVV10 single point with Bader charges (4 atoms, 320 k-points): 44 s on 4 vCPUs (Intel Xeon)."]}}